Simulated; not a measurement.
{"formula": "V2WO8", "space_group": "Cm", "property": "point defect", "of": {"defect": "V on W's site"}, "method": {"name": "HSE06 supercell at one k-point, with the atoms held where r²SCAN left them after a search in PBEsol, and corrected for its size", "program": "VASP 6.6.1, with our DFT code for the band gap and the permittivities, and pydefect 0.10.1 for the correction"}, "notes": ["Charges from +3 to −1 were calculated, in a supercell of 99 atoms whose images lie 11.0 Å apart. There, at one mean-value k-point, away from Γ, VASP relaxed 22 defect structures with PBEsol, and then, with r²SCAN, the best at each charge that the defect held. A relaxation stops, often at its first step in the second functional, once it is predicted to gain under 4 meV more in the first or 8 meV in the second, and that gain is counted. One that runs out of steps may have up to 50 meV left. The size correction (after Kumagai and Oba) uses a static permittivity of 6 to 127 by axis.", "Where V has a partly filled d or f shell, its levels are less sure, since its structures and spins come from semilocal functionals, and a hybrid too can misplace such a shell.", "Only the nearest neighbours are listed, so longer bonds may be left out.", "In such a compound of V and W, HSE06's gap may be too wide as well as too narrow, and the levels' depths err with it.", "The remaining notes are on the crystal's structure and ground state.", "The gap in r²SCAN is typically 20 to 30% too narrow, by our tests."], "caution": "Some of these results are doubtful; see the notes after them.", "values": {"host_band_gap_eV": 2.67, "stable_charges": null, "transition_levels": [{"charges": "+2/-1", "above_valence_band_eV": null, "below_conduction_band_eV": null}]}, "structure": {"cell": {"a": 18.967, "b": 3.665, "c": 4.107, "beta": 90.12}, "sites": [["V", "2a", 0, 0, 0], ["V", "2a", 0.3792, 0, 0.2066], ["W", "2a", 0.1899, 0, 0.0252], ["O", "2a", 0.0007, 0, 0.6158], ["O", "2a", 0.0908, 0, 0.0978], ["O", "2a", 0.1898, 0, 0.6052], ["O", "2a", 0.2884, 0, 0.1023], ["O", "2a", 0.3777, 0, 0.5907], ["O", "2a", 0.4806, 0, 0.0955], ["O", "2a", 0.6894, 0, 0.1147], ["O", "2a", 0.8981, 0, 0.112]], "relaxed_in": "r²SCAN", "starting_structure": "a calculated one from the Alexandria database"}, "ground_state": {"method": "r²SCAN", "program": "our DFT code", "energy_above_hull_meV_per_atom": 25, "magnetic_order": "none"}, "notes_on_the_results": {"notes": ["VASP then ran HSE06 on five of the defect's structures and on the perfect cell, with the atoms held. Those are the states that were stable in r²SCAN or might become so, with any other spin that lay lowest in PBEsol but that neither of the two could hold, and the hybrid hasn't tested any other charge. The valence-band top is the perfect cell's highest level, moved by r²SCAN's step from its k-point to the true top, and the gap of 2.7 eV is HSE06's by our DFT code. These values leave out spin–orbit coupling, which hardly changes the ground state's gap.", "The study in r²SCAN has these doubts. The closed shell at a charge of +1 came out unstable beside a stable open one, from whose structure it wasn't started. So a lower form or spin of it may have been missed, and its energy and levels aren't settled. The hybrid ran only on its structures, so a level beside a charge of +1 isn't settled here either.", "As the Fermi level rises through the gap, the defect's charge seems to go from +2 to −1. (+2/−1) isn't settled, and came out 1.01 eV above the valence-band top and 1.65 eV below the conduction-band bottom. It takes more than one electron at once (negative U), and there the charge +1 lies 0.40 eV higher and 0 lies 0.32 eV higher.", "Counting from the valence-band top, the study from r²SCAN's energies, in the same gap, has (+2/−1) at 0.93 eV. Not all of that study's levels are settled.", "At a charge of −1, it has 5 O at 1.63 to 1.88 Å, where W had 5 O at 1.73 to 1.90 Å. At a charge of +2, with one unpaired electron and 86% of the atoms' spin on two O, it has 5 O at 1.70 to 1.97 Å, where W had 5 O at 1.73 to 1.90 Å (of which 1 O is now 2.08 Å away), and lies 0.7 Å off the site, and one O atom has moved 1.0 Å off its site, and two O have formed a bond of 1.33 Å.", "At a charge of +2, HSE06 leaves a force of 1.4 eV/Å, net of any in the perfect cell, on an atom, so that state might gain up to some tenths of an eV by relaxing."], "on_the_method": {"known_error": "This sort of defect wasn't checked systematically, but donors' levels deeper than 0.1 eV were 0.3 eV from measured ones on average, and anion vacancies' 0.5 eV."}}, "run_times": {"this_property": ["Our DFT code, r²SCAN single point (11 atoms, 60 k-points): 7 s on 4 vCPUs (AMD EPYC).", "Our DFT code, HSE06 single point with band energies (11 atoms, 64 k-points, bands at 5 k-points): 89 s on 16 vCPUs (AMD EPYC).", "Our DFT code, r²SCAN single point with band energies (11 atoms, 189 k-points, bands at 4 k-points): 16 s on 4 vCPUs (AMD EPYC).", "Our DFT code, r²SCAN DFPT Γ-point phonons, permittivity and Born charges with their ground state (11 atoms, 100 k-points, further k-points of its own for the field's response): 35 s on 16 vCPUs (AMD EPYC).", "Our DFT code, r²SCAN DFPT Γ-point phonons with their ground state (11 atoms, 432 k-points): 59 s on 16 vCPUs (AMD EPYC).", "pydefect, finite-size charge corrections, 34 runs: 2 to 7 s each on 4 vCPUs, summing to 2.0 min.", "Its runs, timed or not, include those on the perfect crystal, and the semilocal search for the defect's structures."]}}